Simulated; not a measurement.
{"formula": "AgBiP2Se6", "space_group": "R-3", "property": "an insulator's band gap by Slater's half-occupation idea, a semilocal stand-in for GW", "method": {"name": "the DFT-1/2 method, starting from the crystal as relaxed in r²SCAN+rVV10", "program": "VASP 6.6.1; Quantum ESPRESSO 7.5 for the free atoms' tabulated potentials", "run_in": "PBEsol-1/2", "in_general": "Ferreira, Marques and Teles's method (2008) adds to PBEsol the change in an atom's potential on losing half an electron, cut off to give the widest gap. It is self-consistent, without spin–orbit coupling. Against Tran and Blaha's measured gaps (2017), ours average 0.3 eV too wide for 32 semiconductors (at worst 1.0), and too narrow for five wide-gap oxides (0.5), seven wide-gap halides (1.0), and copper(I) oxide and halides (0.9). Quantum ESPRESSO's atomic code gives that change in the potential, and VASP the levels. Our own scripts trim the change, add it to the PAW data, choose the shells and radii, and find the band edges.", "caveats": ["Its base functional and its rule for d shells were kept here partly because the alternatives overshot measured gaps further, and this crystal may have been among those compared."]}, "caution": "Some of these results are doubtful; see the notes after them.", "values": {"band_gap_in_PBEsol-1/2_in_eV": 2.04, "excess_of_the_least_direct_gap_over_the_band_gap_in_PBEsol-1/2_in_eV": 0}, "structure": {"cell": {"a": 6.665, "c": 40.044}, "sites": [["Ag", "6c", 0, 0, 0.0932], ["Bi", "6c", 0, 0, 0.4125], ["P", "6c", 0, 0, 0.2223], ["P", "6c", 0, 0, 0.2789], ["Se", "18f", 0.0009, 0.3746, 0.6274], ["Se", "18f", 0.0113, 0.6475, 0.8716]], "relaxed_in": "r²SCAN+rVV10", "starting_structure": "a measured one from the Crystallography Open Database"}, "notes_on_the_results": {"notes": ["Band gap in PBEsol-1/2, by VASP, on the structure that r²SCAN+rVV10 gave: 2.04 eV, direct, at Γ.", "In plain PBEsol, the valence top's projection on the atoms' orbitals is 72% Se p and 14% Ag d. Ag 4d held at least a quarter of the top at a later stage, once another shell had been corrected. Half an electron was taken from each of Se 4p and Ag 4d.", "The radii were scanned on a coarser k-mesh, where plain PBEsol gives a gap of 1.23 eV. Each shell was scanned with the other kept shells corrected. With Se 4p's potential cut off at 1.60, 1.87 and 2.18 Å, the gap is 1.92, 2.04 and 1.91 eV, against 1.32 without it, so 1.86 Å was taken, at the peak of a curve through those. With Ag 4d's potential cut off at 1.05, 1.23 and 1.44 Å, the gap is 2.03, 2.04 and 2.03 eV, against 1.66 without it, so 1.23 Å was taken.", "With the correction, the projection is 76% Se p and 12% Bi s at the valence top, and 41% Se p, 29% P s, 13% Se s and 12% Bi p at the conduction bottom. Both edges have much Se p in them. The correction lowers all of a shell's orbitals alike, so the method is unreliable for such a gap. The tin and lead chalcogenides that we tested have such a top too, and their gaps came out too wide by about 0.6 eV or more, partly for want of spin–orbit coupling.", "Band gap in r²SCAN+rVV10 itself, by our DFT code in the ground state: 1.64 eV, indirect, from a point near k = (0.03, 0.13, 0) to Γ. Here k is in the reciprocal axes of the conventional cell."], "on_the_method": {"caveats": ["With the correction, the projection is 76% Se p and 12% Bi s at the valence top, and 41% Se p, 29% P s, 13% Se s and 12% Bi p at the conduction bottom. Both edges have much Se p in them. The correction lowers all of a shell's orbitals alike, so the method is unreliable for such a gap. The tin and lead chalcogenides that we tested have such a top too, and their gaps came out too wide by about 0.6 eV or more, partly for want of spin–orbit coupling."]}}, "run_times": {"this_calculation": ["VASP, PBEsol-1/2 ground state and band-edge search, with the coarser runs that choose the correction (20 atoms, 25 k-points): 18 min on 16 vCPUs (AMD EPYC)."]}}